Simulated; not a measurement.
{"formula": "YZr5N6", "space_group": "C2/m", "property": "optical response and colour of a metal", "method": {"name": "r²SCAN", "program": "dft", "known_error": "In our tests on 21 metals, its reflectance near 633 nm missed the measured one by 4 percentage points in the median, but by 19 to 28 in copper, TiN and AuAl₂, and in an earlier test by 38 in VN."}, "notes": ["The spectrum is that of independent particles, without local fields or spin–orbit coupling. The free electrons' damping isn't calculated, but taken as 0.1 eV. The transitions between bands are smeared by 0.1 eV, and their lifetimes, which would smooth peaks and dips, are left out.", "A reflectance is a flat surface's at normal incidence, and the colour is that of its mirror reflection in daylight. They and ε are means over polarisations. The film is free-standing and has that mean ε, and the sunlight is AM1.5G. The sphere is far smaller than the wavelength, and a value for a range is a mean over photon energy. The dip is the lowest clear local minimum from 390 to 750 nm, and its place is only rough.", "The lowest plasmon is taken as the first energy at which ε₁ rises through zero with an ε₂ under 2, or under 5 if that zero is sharp. The strongest peak of energy loss can lie far higher."], "structure": {"cell": {"a": 5.668, "b": 9.817, "c": 5.673, "beta": 109.48}, "sites": [["Y", "2a", 0, 0, 0], ["Zr", "2d", 0, 0.5, 0.5], ["Zr", "4g", 0, 0.3336, 0], ["Zr", "4h", 0, 0.1657, 0.5], ["N", "4i", 0.2557, 0, 0.7469], ["N", "8j", 0.2443, 0.3301, 0.7427]], "relaxed_in": "r²SCAN", "starting_structure": "a calculated one from the Alexandria database"}, "values": {"unscreened_plasma_energy_of_free_electrons_eV": 6.69, "least_unscreened_plasma_energy_over_polarisations_eV": 6.32, "polarisation_of_plasmon_and_onset": "in the direction in which the crystal conducts best", "lowest_plasmon_eV": 2.95, "interband_onset_eV": null, "width_of_clear_window_above_plasmon_eV": 0.21, "reflectance_percent": {"450 nm": 66, "550 nm": 91, "633 nm": 94, "650 nm": 94}, "permittivity_at_633_nm": {"ε1": -11, "ε2": 1.2}, "dip_in_reflectance": {"wavelength_nm": 400, "reflectance_percent": 5}, "interband_ε2": {"0.5 eV": 58, "0.75 eV": 13, "1 eV": 5.0, "1.25 eV": 2.4, "1.5 eV": 1.4, "2 eV": 0.58, "3 eV": 0.74, "5 eV": 5.0}, "plasmonic_quality_−ε1/ε2_at_633_nm": 9.2, "colour_CIELAB": {"L*": 96, "a*": -8, "b*": 22, "C*": 24}, "sunlight_absorbed_by_an_opaque_piece_percent": 14, "daylight_through_a_10_nm_film_percent": 77, "width_of_hyperbolic_range_eV": 0.0, "absorption_of_a_small_sphere_in_water_um2_per_um3": {"400 to 700 nm": 63, "700 to 1350 nm": 0.85}, "mean_interband_ε2_from_800_to_2500_nm": 10}, "ground_state": {"method": "r²SCAN", "program": "dft", "energy_above_hull_meV_per_atom": 22, "magnetic_order": "none"}, "notes_on_the_results": {"notes": ["The free electrons' plasma energy is 6.69 eV (7.2 at 48° from c, 6.5 along b and 6.3 at 28° from a). The plasmon is given for light polarised in the direction in which the crystal conducts best. With the transitions between bands, the lowest plasmon lies at 2.95 eV, where that polarisation's ε₁ rises through zero and ε₂, with the free electrons' part, is 0.76.", "For light polarised in the direction in which the crystal conducts best, the ε₂ of the transitions between bands is already over 1 at 0.3 eV, the lowest energy that is looked at, so no onset is given. But it falls under 1 higher up. Counting only energies below 5 eV, it stays there longest from 1.29 eV, and that stretch ends at 3.16 eV. It stays under 1 from the plasmon up to 3.16 eV, which is a clear window of 0.21 eV.", "Between 0.5 and 5 eV, a small sphere of it in water absorbs with its most prominent peak at 2.52 eV, where its cross-section for each volume is 378 μm² per μm³ and ε is −3.5 + 0.70i. The sphere's plasmon needs ε₁ near −3.5 and a small ε₂."]}, "run_times": {"this_property": ["r²SCAN single point with independent-particle optics (12 atoms, 8×8×8 k-mesh, 78 empty bands): 23 min on 16 vCPUs (AMD EPYC)."]}}